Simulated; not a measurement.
{"formula": "Sr2Pt3O9", "space_group": "I23", "property": "electric field gradients and quadrupole couplings", "method": {"name": "r²SCAN", "program": "dft", "known_error": "In our tests on 74 crystals, none a known magnet or with a U, 83 quadrupole couplings lay typically 10% from the measured ones, but small ones can be far off, and in four salts with nearly degenerate d orbitals Fe's Mössbauer splittings were mostly 1.6 to 3 times too large."}, "notes": ["The gradients are for atoms at rest. Vzz is the tensor's principal value of largest size. A coupling is the size of eQVzz/h, for the isotope's tabulated quadrupole moment Q (Stone, IAEA, INDC(NDS)-0833, 2021). A site's number counts its element's sites in the structure's order.", "Spin–orbit coupling is left out, which can move the gradients at and beside Pt. In our tests it moved some heavy elements' by next to nothing, and Bi's in Bi₂Se₃ by over half.", "The gradients are those of the magnetic state, whose order, uneven filling of the orbitals or slight distortion can give a site a gradient or an asymmetry that the structure's symmetry forbids. Where it makes a site's atoms differ, the largest is given. An NQR line leaves out the hyperfine field of that order, which would split it.", "The remaining notes are on the crystal's structure and ground state.", "Without a U, r²SCAN can turn an insulating oxide or halide with moments into a metal.", "r²SCAN can give a metal moments that are too large, or that the real one lacks, and can choose the wrong order."], "caution": "Some of these results are doubtful; see the notes after them.", "structure": {"cell": {"a": 9.285}, "sites": [["Sr", "8c", 0.1979, 0.1979, 0.1979], ["Pt", "12e", 0.3425, 0.5, 0], ["O", "12d", 0.3536, 0, 0], ["O", "24f", 0.0194, 0.3316, 0.7114]], "relaxed_in": "r²SCAN", "starting_structure": "a guess, made by putting other elements into another crystal's structure, and relaxing or resizing it with learned potentials"}, "values": {"sites": {"Sr": {"Vzz_1e21_V_per_m2": 12.2, "asymmetry": 0.0, "isotope": "87Sr", "quadrupole_coupling_size_MHz": 90.2, "highest_NQR_line_MHz": 15.0}, "Pt": {"Vzz_1e21_V_per_m2": null}, "O1": {"Vzz_1e21_V_per_m2": -10.6, "asymmetry": 0.44, "Vzz_axis": "along ⟨100⟩", "isotope": "17O", "quadrupole_coupling_size_MHz": 6.55, "highest_NQR_line_MHz": 1.9}, "O2": {"Vzz_1e21_V_per_m2": 11.2, "asymmetry": 0.77, "Vzz_axis": "at 30° to its shortest bond (to Pt)", "isotope": "17O", "quadrupole_coupling_size_MHz": 6.92, "highest_NQR_line_MHz": 1.9}}}, "ground_state": {"method": "r²SCAN", "program": "dft", "energy_above_hull_meV_per_atom": 0, "magnetic_order": "ferromagnetic", "kind_of_order_is_decided_in_this_method": false}, "notes_on_the_results": {"notes": ["In 10²¹ V/m², Vzz comes out as −11.7 (asymmetry 0.47) at Pt. That isn't given as a value, since it's what is left of large parts that cancel, on which our codes have disagreed.", "By Löwdin's projections, O1's p orbital along the axis of Vzz holds 1.77 electrons, and the two across it 1.54 each on average; O2's p orbital along the axis of Vzz holds 1.46 electrons, and the two across it 1.72 each on average. These counts move charge from anions to cations, so they compare only between sites with like neighbours, and to about 0.03 electron. In our tests such counts followed large changes of a gradient, but not always those of about 10%.", "At Sr, a coarser mesh of k-points may change the gradient by up to a quarter, or by 0.04 × 10²¹ V/m² where it is small.", "The remaining notes are on the crystal's structure and ground state.", "The magnetic order is undecided, since the lowest states are too close to rank with confidence.", "The ground state's Fermi level lies about 0.5 eV below a gap of about 1.7 eV, with 4 holes between them for every 28 atoms."]}, "run_times": {"this_property": ["r²SCAN single point with electric field gradients, 2 runs (28 atoms, spin-polarised): 33 s (5×5×5 k-mesh) and 64 s (256 k-points) on 16 vCPUs (AMD EPYC).", "r²SCAN single point (28 atoms, 6×6×6 k-mesh, spin-polarised): 53 s on 16 vCPUs (AMD EPYC).", "Together these used 40 vCPU-minutes."]}}